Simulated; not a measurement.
{"series": "Responses to fields and strains: AlN with 8 X on cation sites, in a cell of 48 formula units, as a film at -1% strain", "what_changes": "the element X", "about": "These values are gathered from the members' own records, and the series may have further members that aren't given here. A pair of members is compared in the methods that have both. The methods disagree on it if two put it in opposite orders, each by more than any stated margin, and it's otherwise too close to tell if one is within that margin. Signs are counted likewise. A percentage is null where the mean size is within the margin. Agreement between methods doesn't show that they're right.", "quantities": [{"quantity": "the wurtzite phase's static permittivity along c", "methods_and_checks": ["DFT, for one domain at 0 K, from structures that the learned potential PET-MAD proposed. Each functional has its own relaxations. Against measurements, the static permittivity of stress-free cells in r²SCAN+rVV10 had errors of −35 to +15% (9 values) in AlN and its alloys."], "members": [{"member": "Sc", "r²SCAN+rVV10": 10.51, "r²SCAN": 10.55, "PBEsol": 11.2, "LDA": 10.95}, {"member": "B", "r²SCAN+rVV10": 10.2, "r²SCAN": 10.4, "PBEsol": 10.46, "LDA": 10.1}, {"member": "Y", "r²SCAN+rVV10": 11.05, "r²SCAN": 11.11, "PBEsol": 11.76, "LDA": 11.48}, {"member": "Gd", "r²SCAN+rVV10": 11.17, "r²SCAN": 11.22, "PBEsol": 11.86, "LDA": 11.59}, {"member": "La", "r²SCAN+rVV10": 13.02, "r²SCAN": 13.11, "PBEsol": 13.88, "LDA": 13.59}, {"member": "Lu", "r²SCAN+rVV10": 10.34, "r²SCAN": 10.38, "PBEsol": 10.99, "LDA": 10.72}, {"member": "In", "r²SCAN+rVV10": 9.59, "r²SCAN": 9.64, "PBEsol": 10.22, "LDA": 9.91}], "agreement": {"margin": 0.05, "all methods": {"on_each_member's_sign": {"agree": 7, "disagree": 0}, "on_each_pair's_order": {"agree": 20, "disagree": 0, "too_close_to_tell": 1}}, "r²SCAN against r²SCAN+rVV10": {"on_each_member's_sign": {"agree": 7, "disagree": 0}, "on_each_pair's_order": {"agree": 20, "disagree": 0, "too_close_to_tell": 1}, "mean_difference": 0.0757, "mean_absolute_difference_as_percent_of_the_mean_size": 0.7, "mean_absolute_difference_in_changes_between_members_as_percent_of_their_mean_size": 4.6}, "PBEsol against r²SCAN+rVV10": {"on_each_member's_sign": {"agree": 7, "disagree": 0}, "on_each_pair's_order": {"agree": 21, "disagree": 0}, "mean_difference": 0.641, "mean_absolute_difference_as_percent_of_the_mean_size": 5.9, "mean_absolute_difference_in_changes_between_members_as_percent_of_their_mean_size": 15.5}, "LDA against r²SCAN+rVV10": {"on_each_member's_sign": {"agree": 7, "disagree": 0}, "on_each_pair's_order": {"agree": 21, "disagree": 0}, "mean_difference": 0.351, "mean_absolute_difference_as_percent_of_the_mean_size": 3.5, "mean_absolute_difference_in_changes_between_members_as_percent_of_their_mean_size": 17.8}}}, {"quantity": "the wurtzite phase's e33, in C/m²", "methods_and_checks": ["DFT, for one domain at 0 K, from structures that the learned potential PET-MAD proposed. Each functional has its own relaxations. Against measurements, the constants e of stress-free cells in r²SCAN+rVV10 had errors of −13 to +24% (14 values) in AlN and its alloys."], "members": [{"member": "Sc", "r²SCAN+rVV10": 1.72, "r²SCAN": 1.66, "PBEsol": 1.79, "LDA": 1.88}, {"member": "B", "r²SCAN+rVV10": 0.75, "r²SCAN": 0.59, "PBEsol": 1.05, "LDA": 1.16}, {"member": "Y", "r²SCAN+rVV10": 1.59, "r²SCAN": 1.54, "PBEsol": 1.68, "LDA": 1.75}, {"member": "Gd", "r²SCAN+rVV10": 1.39, "r²SCAN": 1.34, "PBEsol": 1.49, "LDA": 1.55}, {"member": "La", "r²SCAN+rVV10": 1.02, "r²SCAN": 0.96, "PBEsol": 1.16, "LDA": 1.22}, {"member": "Lu", "r²SCAN+rVV10": 1.6, "r²SCAN": 1.55, "PBEsol": 1.66, "LDA": 1.74}, {"member": "In", "r²SCAN+rVV10": 1.21, "r²SCAN": 1.16, "PBEsol": 1.23, "LDA": 1.29}], "agreement": {"margin": 0.015, "all methods": {"on_each_member's_sign": {"agree": 7, "disagree": 0}, "on_each_pair's_order": {"agree": 20, "disagree": 0, "too_close_to_tell": 1}}, "r²SCAN against r²SCAN+rVV10": {"on_each_member's_sign": {"agree": 7, "disagree": 0}, "on_each_pair's_order": {"agree": 20, "disagree": 0, "too_close_to_tell": 1}, "mean_difference": -0.0686, "mean_absolute_difference_as_percent_of_the_mean_size": 5.2, "mean_absolute_difference_in_changes_between_members_as_percent_of_their_mean_size": 8.1}, "PBEsol against r²SCAN+rVV10": {"on_each_member's_sign": {"agree": 7, "disagree": 0}, "on_each_pair's_order": {"agree": 20, "disagree": 0, "too_close_to_tell": 1}, "mean_difference": 0.111, "mean_absolute_difference_as_percent_of_the_mean_size": 8.4, "mean_absolute_difference_in_changes_between_members_as_percent_of_their_mean_size": 23.1}, "LDA against r²SCAN+rVV10": {"on_each_member's_sign": {"agree": 7, "disagree": 0}, "on_each_pair's_order": {"agree": 20, "disagree": 0, "too_close_to_tell": 1}, "mean_difference": 0.187, "mean_absolute_difference_as_percent_of_the_mean_size": 14.1, "mean_absolute_difference_in_changes_between_members_as_percent_of_their_mean_size": 24.9}}}, {"quantity": "the wurtzite phase's d33 with its plane clamped, in pm/V", "methods_and_checks": ["DFT, for one domain at 0 K, from structures that the learned potential PET-MAD proposed. Each functional has its own relaxations. Against measurements, the constants d of stress-free cells in r²SCAN+rVV10 had errors of −22 to +28% (9 values) in AlN and its alloys."], "members": [{"member": "Sc", "r²SCAN+rVV10": 5.48, "r²SCAN": 5.28, "PBEsol": 6.2, "LDA": 6.3}, {"member": "B", "r²SCAN+rVV10": 1.81, "r²SCAN": 1.45, "PBEsol": 2.62, "LDA": 2.73}, {"member": "Y", "r²SCAN+rVV10": 5.13, "r²SCAN": 4.98, "PBEsol": 5.9, "LDA": 5.89}, {"member": "Gd", "r²SCAN+rVV10": 4.34, "r²SCAN": 4.22, "PBEsol": 5.05, "LDA": 5.02}, {"member": "La", "r²SCAN+rVV10": 3.15, "r²SCAN": 2.99, "PBEsol": 3.9, "LDA": 3.89}, {"member": "Lu", "r²SCAN+rVV10": 5.12, "r²SCAN": 4.95, "PBEsol": 5.75, "LDA": 5.75}, {"member": "In", "r²SCAN+rVV10": 3.12, "r²SCAN": 3.02, "PBEsol": 3.4, "LDA": 3.38}], "agreement": {"margin": 0.05, "all methods": {"on_each_member's_sign": {"agree": 7, "disagree": 0}, "on_each_pair's_order": {"agree": 19, "disagree": 0, "too_close_to_tell": 2}}, "r²SCAN against r²SCAN+rVV10": {"on_each_member's_sign": {"agree": 7, "disagree": 0}, "on_each_pair's_order": {"agree": 19, "disagree": 0, "too_close_to_tell": 2}, "mean_difference": -0.18, "mean_absolute_difference_as_percent_of_the_mean_size": 4.5, "mean_absolute_difference_in_changes_between_members_as_percent_of_their_mean_size": 5.6}, "PBEsol against r²SCAN+rVV10": {"on_each_member's_sign": {"agree": 7, "disagree": 0}, "on_each_pair's_order": {"agree": 19, "disagree": 0, "too_close_to_tell": 2}, "mean_difference": 0.667, "mean_absolute_difference_as_percent_of_the_mean_size": 16.6, "mean_absolute_difference_in_changes_between_members_as_percent_of_their_mean_size": 11.2}, "LDA against r²SCAN+rVV10": {"on_each_member's_sign": {"agree": 7, "disagree": 0}, "on_each_pair's_order": {"agree": 19, "disagree": 0, "too_close_to_tell": 2}, "mean_difference": 0.687, "mean_absolute_difference_as_percent_of_the_mean_size": 17.1, "mean_absolute_difference_in_changes_between_members_as_percent_of_their_mean_size": 14.4}}}, {"quantity": "the wurtzite phase's thickness coupling kt², in %", "methods_and_checks": ["DFT, for one domain at 0 K, from structures that the learned potential PET-MAD proposed. Each functional has its own relaxations. Against measurements, the coupling of stress-free cells in r²SCAN+rVV10 had errors of −4 to +94% (7 values) in AlN and its alloys."], "members": [{"member": "Sc", "r²SCAN+rVV10": 9.2, "r²SCAN": 8.6, "PBEsol": 10.0, "LDA": 10.9}, {"member": "B", "r²SCAN+rVV10": 1.5, "r²SCAN": 0.9, "PBEsol": 2.9, "LDA": 3.4}, {"member": "Y", "r²SCAN+rVV10": 7.7, "r²SCAN": 7.2, "PBEsol": 8.7, "LDA": 9.2}, {"member": "Gd", "r²SCAN+rVV10": 5.7, "r²SCAN": 5.4, "PBEsol": 6.7, "LDA": 7.0}, {"member": "La", "r²SCAN+rVV10": 2.7, "r²SCAN": 2.4, "PBEsol": 3.6, "LDA": 3.8}, {"member": "Lu", "r²SCAN+rVV10": 8.2, "r²SCAN": 7.7, "PBEsol": 8.9, "LDA": 9.5}, {"member": "In", "r²SCAN+rVV10": 4.2, "r²SCAN": 3.9, "PBEsol": 4.4, "LDA": 4.7}], "agreement": {"margin": 0.15, "all methods": {"on_each_member's_sign": {"agree": 7, "disagree": 0}, "on_each_pair's_order": {"agree": 21, "disagree": 0}}, "r²SCAN against r²SCAN+rVV10": {"on_each_member's_sign": {"agree": 7, "disagree": 0}, "on_each_pair's_order": {"agree": 21, "disagree": 0}, "mean_difference": -0.443, "mean_absolute_difference_as_percent_of_the_mean_size": 7.9, "mean_absolute_difference_in_changes_between_members_as_percent_of_their_mean_size": 4.5}, "PBEsol against r²SCAN+rVV10": {"on_each_member's_sign": {"agree": 7, "disagree": 0}, "on_each_pair's_order": {"agree": 21, "disagree": 0}, "mean_difference": 0.857, "mean_absolute_difference_as_percent_of_the_mean_size": 15.3, "mean_absolute_difference_in_changes_between_members_as_percent_of_their_mean_size": 11.7}, "LDA against r²SCAN+rVV10": {"on_each_member's_sign": {"agree": 7, "disagree": 0}, "on_each_pair's_order": {"agree": 21, "disagree": 0}, "mean_difference": 1.33, "mean_absolute_difference_as_percent_of_the_mean_size": 23.7, "mean_absolute_difference_in_changes_between_members_as_percent_of_their_mean_size": 14.9}}}, {"quantity": "the wurtzite phase's C33, in GPa", "methods_and_checks": ["DFT, for one domain at 0 K, from structures that the learned potential PET-MAD proposed. Each functional has its own relaxations. Against measurements, the stiffness of stress-free cells in r²SCAN+rVV10 had errors of −16 to +14% (19 values) in AlN and its alloys."], "members": [{"member": "Sc", "r²SCAN+rVV10": 313.0, "r²SCAN": 314.0, "PBEsol": 288.0, "LDA": 298.0}, {"member": "B", "r²SCAN+rVV10": 417.0, "r²SCAN": 406.0, "PBEsol": 401.0, "LDA": 423.0}, {"member": "Y", "r²SCAN+rVV10": 309.0, "r²SCAN": 309.0, "PBEsol": 284.0, "LDA": 297.0}, {"member": "Gd", "r²SCAN+rVV10": 319.0, "r²SCAN": 318.0, "PBEsol": 294.0, "LDA": 308.0}, {"member": "La", "r²SCAN+rVV10": 324.0, "r²SCAN": 321.0, "PBEsol": 299.0, "LDA": 315.0}, {"member": "Lu", "r²SCAN+rVV10": 314.0, "r²SCAN": 313.0, "PBEsol": 289.0, "LDA": 302.0}, {"member": "In", "r²SCAN+rVV10": 386.0, "r²SCAN": 384.0, "PBEsol": 362.0, "LDA": 381.0}], "agreement": {"margin": 1.5, "all methods": {"on_each_member's_sign": {"agree": 7, "disagree": 0}, "on_each_pair's_order": {"agree": 19, "disagree": 0, "too_close_to_tell": 2}}, "r²SCAN against r²SCAN+rVV10": {"on_each_member's_sign": {"agree": 7, "disagree": 0}, "on_each_pair's_order": {"agree": 20, "disagree": 0, "too_close_to_tell": 1}, "mean_difference": -2.43, "mean_absolute_difference_as_percent_of_the_mean_size": 0.8, "mean_absolute_difference_in_changes_between_members_as_percent_of_their_mean_size": 9.0}, "PBEsol against r²SCAN+rVV10": {"on_each_member's_sign": {"agree": 7, "disagree": 0}, "on_each_pair's_order": {"agree": 20, "disagree": 0, "too_close_to_tell": 1}, "mean_difference": -23.6, "mean_absolute_difference_as_percent_of_the_mean_size": 6.9, "mean_absolute_difference_in_changes_between_members_as_percent_of_their_mean_size": 6.0}, "LDA against r²SCAN+rVV10": {"on_each_member's_sign": {"agree": 7, "disagree": 0}, "on_each_pair's_order": {"agree": 19, "disagree": 0, "too_close_to_tell": 2}, "mean_difference": -8.29, "mean_absolute_difference_as_percent_of_the_mean_size": 2.9, "mean_absolute_difference_in_changes_between_members_as_percent_of_their_mean_size": 16.7}}}]}